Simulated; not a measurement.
{"formula": "Ag2Al2Te3S", "space_group": "C2", "property": "electric field gradients and quadrupole couplings", "method": {"name": "r²SCAN+rVV10", "program": "dft", "known_error": "In our tests on 74 crystals, 83 quadrupole couplings of various elements lay typically 10% from the measured ones, and within 25% four times in five, though small ones can be far off."}, "notes": ["The gradients are for atoms at rest. Vzz is the tensor's principal value of largest size. A coupling is the size of eQVzz/h, for the isotope's tabulated quadrupole moment Q (Stone, IAEA, INDC(NDS)-0833, 2021). A site's number counts its element's sites in the structure's order.", "Spin–orbit coupling is left out, which can move the gradients at and beside Te. In our tests it moved some heavy elements' by next to nothing, and Bi's in Bi₂Se₃ by over half.", "The remaining notes are on the crystal's structure and ground state.", "r²SCAN+rVV10 puts Cu's and Ag's filled d levels too high, so such a compound's gap is typically 0.6 to 1.1 eV too narrow, and can close."], "caution": "Some of these results are doubtful; see the notes after them.", "structure": {"cell": {"a": 12.931, "b": 6.252, "c": 6.12, "beta": 116.75}, "sites": [["Ag", "4c", 0.1121, 0, 0.8313], ["Al", "4c", 0.1183, 0.4647, 0.3849], ["Te", "2a", 0, 0.7032, 0], ["Te", "4c", 0.2476, 0.2207, 0.2635], ["S", "2b", 0, 0.2751, 0.5]], "relaxed_in": "r²SCAN+rVV10", "starting_structure": "a calculated one, made by putting other elements into a structure from the Materials Project or the Crystallography Open Database and relaxing it with the learned potential PET-OMat"}, "values": {"sites": {"Ag": {"Vzz_1e21_V_per_m2": 3.95, "asymmetry": 0.57}, "Al": {"Vzz_1e21_V_per_m2": -0.43, "asymmetry": 0.25, "Vzz_axis": "towards a neighbouring S", "isotope": "27Al", "quadrupole_coupling_size_MHz": 1.51, "highest_NQR_line_MHz": 0.447}, "Te1": {"Vzz_1e21_V_per_m2": -23.6, "asymmetry": 0.56}, "Te2": {"Vzz_1e21_V_per_m2": 17.1, "asymmetry": 0.92}, "S": {"Vzz_1e21_V_per_m2": -5.23, "asymmetry": 0.69, "isotope": "33S", "quadrupole_coupling_size_MHz": 8.77, "highest_NQR_line_MHz": 4.72}}}, "ground_state": {"method": "r²SCAN+rVV10", "program": "dft", "energy_above_hull_meV_per_atom": 37, "magnetic_order": "none"}, "notes_on_the_results": {"notes": ["By Löwdin's projections, Al's p orbital along the axis of Vzz holds 0.56 electrons, and the two across it 0.61 each on average. These counts move charge from anions to cations, so they compare only between sites with like neighbours, and to about 0.03 electron. In our tests an imbalance of under 0.2 electron followed the gradient poorly.", "Where the asymmetry is near 1, Vzz's sign and axis say little."]}, "run_times": {"this_property": ["r²SCAN+rVV10 single point with electric field gradients (8 atoms, 180 k-points): 34 s on 4 vCPUs (Intel Xeon).", "r²SCAN+rVV10 single point (8 atoms, 180 k-points): 34 s on 4 vCPUs (AMD EPYC).", "Together these used 4.5 vCPU-minutes."]}}